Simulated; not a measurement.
{"material": "Li(110) on Al-ended V₂AlC(0001) (211 MAX structure)", "family": "metal films on conducting carbides and nitrides", "design": {"metal": "Li(110)", "substrate": "V2AlC(0001):Al"}, "interface": "Li(110) on Al-ended V₂AlC(0001) (211 MAX structure)", "metal_structure": "bcc", "model": "A clean film on a clean face, at 0 K. It is strained to a common cell with at least six of its atoms to a layer, and never to a smaller one or a multiple of that, even where the two lattices match, so it usually meets the face at many different sites. The work of adhesion is the work to part them, or twice the metal's surface energy if that is less. The contact angle follows from it by the Young–Dupré equation.", "method": "r²SCAN+rVV10 with PAW at 450 eV, in the DFT code. The learned potential PET-MAD searched for the face's reconstruction and the film's placing, and DFT relaxed the lowest that it found, with the ceramic's lower half held and the film's outer layers rigid. There is no dipole correction. Each material's crystal and surface energy, and an insulator's band edges, were calculated once beforehand, and aren't among this design's timed runs.", "check_against_measurements": {"summary": "The work of adhesion was compared with published wetting, mostly read at second hand (Samsonov 1980, Xiao 1996, Nicholas 1998, Frage 2002, and others). Nearly all is of liquid drops, whose works were divided by 0.78, the median ratio of the liquids' measured tensions to the calculated surface energies. Only six pairs on these crystals were scored, too few for a verdict. Changes between Ag, Cu, Co and Ni on TiN were 0.89 J/m² off, against 1.68 for predicting none. The one change of substrate was 2.7 J/m² off, against a single doubtful angle for Co on ZrN, so the least change is supported only for a change of metal. On TiN and TiC, Ag, Cu, Co and Sn came out 0.5 to 1.2 J/m² too high. Pairs that reacted in the laboratory or were disputed were left out, though some are allowed here, such as Co on TiC. The angle was not scored, and the height is unchecked. Those six are all on the rock salt structure. Two that were found later, Cu on Mo₂C and Ag on Ti₂SnC, were missed by 0.1 and 0.2 J/m². The second was calculated to wet fully, so its value is just twice silver's surface energy. The other structures are unchecked, as are films of Sb, Bi and compounds.", "properties": {"work of adhesion": {"bar": "missed, with an error in a change of 1.30 J/m² where at most 0.45 was allowed, on 4 independent changes where 8 were needed", "least_change_taken_as_resolved": "1.5 J/m²"}}}, "warnings": ["This face's ending names its highest atoms, or an ionic crystal's highest cation, which needn't make up its whole outer plane."], "work_of_adhesion_J_per_m2": 1.1, "work_to_part_J_per_m2": 1.85, "work_to_part_before_sides_relax_J_per_m2": 1.92, "work_to_part_by_PET_MAD_J_per_m2": 1.71, "given_back_as_sides_relax_J_per_m2": {"film": 0.04, "ceramic": 0.03}, "contact_angle_degrees": 0, "metal_surface_energy_J_per_m2": 0.55, "ceramic_surface_energy_mean_of_both_faces_J_per_m2": 2.72, "first_layer_above_highest_ceramic_atom_angstrom": 2.26, "first_layer_to_nearest_ceramic_atom": {"Li–Al": {"least_angstrom": 2.79, "mean_angstrom": 2.8, "film_atoms": 10, "film_atoms_near_the_least": 10, "near_means_within_angstrom": 0.35}, "Li–V": {"least_angstrom": 4.46, "mean_angstrom": 4.55, "film_atoms": 10, "film_atoms_near_the_least": 10, "near_means_within_angstrom": 0.35}, "Li–C": {"least_angstrom": 5.69, "mean_angstrom": 5.76, "film_atoms": 10, "film_atoms_near_the_least": 10, "near_means_within_angstrom": 0.35}}, "in_the_top_angstrom_of_a_cell_of_the_bare_face": "1 Al", "area_angstrom2": 86.2, "film_principal_strains": [0.0153, -0.0052], "angle_as_laid_between_film_shortest_in_plane_bond_and_face_shortest_repeat_degrees": 4.7, "k_mesh": [5, 2, 1], "crystals": ["V₂AlC is indexed in P63/mmc, with a = 2.880 Å, c = 13.098 Å, as DFT relaxed it. It started from the Materials Project's entry mp-1025497, which PET-MAD relaxed first."], "structure_relaxed_by_PET_MAD": {"cell_angstrom": [[4.32, 2.494, 0.0], [-8.64, 14.965, 0.0], [0.0, 0.0, 31.734]], "elements": ["Al", "Al", "Al", "Al", "Al", "Al", "Al", "Al", "Al", "Al", "Al", "Al", "V", "V", "V", "V", "V", "V", "V", "V", "V", "V", "V", "V", "C", "C", "C", "C", "C", "C", "C", "C", "C", "C", "C", "C", "V", "V", "V", "V", "V", "V", "V", "V", "V", "V", "V", "V", "Al", "Al", "Al", "Al", "Al", "Al", "Al", "Al", "Al", "Al", "Al", "Al", "V", "V", "V", "V", "V", "V", "V", "V", "V", "V", "V", "V", "C", "C", "C", "C", "C", "C", "C", "C", "C", "C", "C", "C", "V", "V", "V", "V", "V", "V", "V", "V", "V", "V", "V", "V", "Li", "Li", "Li", "Li", "Li", "Li", "Li", "Li", "Li", "Li", "Li", "Li", "Li", "Li", "Li", "Li", "Li", "Li", "Li", "Li", "Li", "Li", "Li", "Li", "Li", "Li", "Li", "Li", "Li", "Li", "Li", "Li", "Li", "Li", "Li", "Li", "Li", "Li", "Li", "Li"], "positions_angstrom": [[-2.833, 13.32, 16.424], [-5.753, 13.296, 16.434], [-1.364, 10.849, 16.462], [-4.257, 10.855, 16.446], [0.028, 8.342, 16.422], [-2.816, 8.347, 16.437], [1.387, 5.825, 16.484], [-1.456, 5.828, 16.441], [2.82, 3.288, 16.516], [-0.068, 3.309, 16.509], [-4.333, 15.757, 16.472], [1.398, 0.783, 16.503], [-5.745, 11.638, 14.273], [-4.313, 14.127, 14.279], [-4.305, 9.154, 14.272], [-2.862, 11.641, 14.273], [-2.874, 6.663, 14.274], [-1.429, 9.159, 14.272], [-1.454, 4.156, 14.298], [-0.004, 6.657, 14.282], [-0.017, 1.651, 14.319], [1.422, 4.151, 14.315], [-7.204, 14.122, 14.293], [2.869, 1.648, 14.311], [-2.879, 14.964, 13.152], [-5.766, 14.961, 13.165], [-1.43, 12.475, 13.141], [-4.312, 12.472, 13.144], [0.008, 9.983, 13.141], [-2.871, 9.982, 13.139], [1.438, 7.482, 13.155], [-1.436, 7.487, 13.145], [2.867, 4.98, 13.181], [-0.008, 4.983, 13.169], [4.308, 2.488, 13.178], [1.426, 2.486, 13.186], [-2.876, 13.305, 12.018], [-5.763, 13.305, 12.024], [-1.432, 10.811, 12.014], [-4.313, 10.811, 12.015], [0.005, 8.311, 12.019], [-2.872, 8.315, 12.016], [1.437, 5.807, 12.036], [-1.438, 5.811, 12.026], [2.868, 3.317, 12.049], [-0.008, 3.313, 12.046], [-4.329, 15.797, 12.034], [1.428, 0.829, 12.043], [-5.76, 11.639, 9.853], [-4.32, 14.134, 9.853], [-4.32, 9.145, 9.853], [-2.88, 11.639, 9.853], [-2.88, 6.651, 9.853], [-1.44, 9.145, 9.853], [-1.44, 4.157, 9.853], [0.0, 6.651, 9.853], [0.0, 1.663, 9.853], [1.44, 4.157, 9.853], [-7.2, 14.134, 9.853], [2.88, 1.663, 9.853], [-2.882, 13.304, 7.694], [-5.762, 13.304, 7.694], [-1.442, 10.81, 7.694], [-4.322, 10.81, 7.694], [-0.002, 8.315, 7.694], [-2.882, 8.315, 7.694], [1.438, 5.821, 7.694], [-1.442, 5.821, 7.694], [2.878, 3.327, 7.694], [-0.002, 3.327, 7.694], [-4.322, 15.798, 7.694], [1.438, 0.833, 7.694], [-2.882, 14.967, 6.545], [-5.762, 14.967, 6.545], [-1.442, 12.473, 6.545], [-4.322, 12.473, 6.545], [-0.002, 9.979, 6.545], [-2.882, 9.979, 6.545], [1.438, 7.484, 6.545], [-1.442, 7.484, 6.545], [2.878, 4.99, 6.545], [-0.002, 4.99, 6.545], [4.318, 2.496, 6.545], [1.438, 2.496, 6.545], [-5.762, 11.642, 5.5], [-4.322, 14.136, 5.5], [-4.322, 9.148, 5.5], [-2.882, 11.642, 5.5], [-2.882, 6.653, 5.5], [-1.442, 9.148, 5.5], [-1.442, 4.159, 5.5], [-0.002, 6.653, 5.5], [-0.002, 1.665, 5.5], [1.438, 4.159, 5.5], [-7.202, 14.136, 5.5], [2.878, 1.665, 5.5], [-4.387, 19.048, 18.819], [-3.055, 21.695, 18.816], [-6.051, 21.807, 18.818], [-4.893, 24.504, 18.798], [-8.201, 24.802, 18.793], [-6.975, 27.526, 18.788], [-9.961, 27.792, 18.794], [-8.578, 30.746, 18.799], [-11.488, 31.186, 18.814], [-1.439, 18.872, 18.814], [-3.89, 17.384, 21.338], [-2.574, 20.089, 21.311], [-5.577, 20.305, 21.336], [-4.261, 23.026, 21.325], [-7.289, 23.28, 21.271], [-6.02, 26.041, 21.267], [-9.072, 26.313, 21.301], [-7.778, 29.08, 21.278], [-10.807, 29.367, 21.262], [-9.512, 32.12, 21.313], [-4.875, 18.751, 23.777], [-3.579, 21.495, 23.777], [-6.603, 21.744, 23.777], [-5.307, 24.488, 23.777], [-8.331, 24.737, 23.777], [-7.035, 27.481, 23.777], [-10.058, 27.73, 23.777], [-8.762, 30.474, 23.777], [-11.786, 30.723, 23.777], [-1.851, 18.502, 23.777], [-4.011, 17.255, 26.234], [-2.715, 19.998, 26.234], [-5.739, 20.248, 26.234], [-4.443, 22.991, 26.234], [-7.467, 23.241, 26.234], [-6.171, 25.984, 26.234], [-9.194, 26.234, 26.234], [-7.898, 28.977, 26.234], [-10.922, 29.226, 26.234], [-9.626, 31.97, 26.234]]}, "structure_relaxed_by_DFT": {"cell_angstrom": [[4.32, 2.494, 0.0], [-8.64, 14.965, 0.0], [0.0, 0.0, 31.734]], "elements": ["Al", "Al", "Al", "Al", "Al", "Al", "Al", "Al", "Al", "Al", "Al", "Al", "V", "V", "V", "V", "V", "V", "V", "V", "V", "V", "V", "V", "C", "C", "C", "C", "C", "C", "C", "C", "C", "C", "C", "C", "V", "V", "V", "V", "V", "V", "V", "V", "V", "V", "V", "V", "Al", "Al", "Al", "Al", "Al", "Al", "Al", "Al", "Al", "Al", "Al", "Al", "V", "V", "V", "V", "V", "V", "V", "V", "V", "V", "V", "V", "C", "C", "C", "C", "C", "C", "C", "C", "C", "C", "C", "C", "V", "V", "V", "V", "V", "V", "V", "V", "V", "V", "V", "V", "Li", "Li", "Li", "Li", "Li", "Li", "Li", "Li", "Li", "Li", "Li", "Li", "Li", "Li", "Li", "Li", "Li", "Li", "Li", "Li", "Li", "Li", "Li", "Li", "Li", "Li", "Li", "Li", "Li", "Li", "Li", "Li", "Li", "Li", "Li", "Li", "Li", "Li", "Li", "Li"], "positions_angstrom": [[-2.813, 13.285, 16.363], [-5.753, 13.241, 16.406], [-1.332, 10.874, 16.37], [-4.214, 10.838, 16.355], [-0.002, 8.37, 16.37], [-2.816, 8.394, 16.351], [1.341, 5.828, 16.476], [-1.507, 5.855, 16.426], [2.8, 3.273, 16.496], [-0.097, 3.306, 16.492], [-4.351, 15.706, 16.467], [1.38, 0.752, 16.489], [-5.746, 11.627, 14.224], [-4.316, 14.111, 14.25], [-4.309, 9.154, 14.201], [-2.862, 11.637, 14.207], [-2.887, 6.669, 14.23], [-1.435, 9.163, 14.21], [-1.471, 4.163, 14.286], [-0.021, 6.664, 14.258], [-0.026, 1.646, 14.306], [1.409, 4.152, 14.302], [-7.208, 14.104, 14.278], [2.863, 1.636, 14.3], [-2.883, 14.958, 13.131], [-5.772, 14.954, 13.157], [-1.432, 12.474, 13.091], [-4.315, 12.469, 13.108], [0.005, 9.982, 13.094], [-2.872, 9.981, 13.087], [1.43, 7.482, 13.138], [-1.441, 7.487, 13.114], [2.86, 4.979, 13.18], [-0.017, 4.982, 13.163], [4.302, 2.482, 13.176], [1.42, 2.482, 13.186], [-2.882, 13.31, 11.986], [-5.769, 13.308, 12.004], [-1.432, 10.812, 11.97], [-4.316, 10.816, 11.974], [0.005, 8.307, 11.991], [-2.871, 8.313, 11.977], [1.432, 5.806, 12.027], [-1.441, 5.808, 12.009], [2.862, 3.316, 12.043], [-0.015, 3.312, 12.04], [-4.335, 15.798, 12.022], [1.422, 0.827, 12.037], [-5.76, 11.639, 9.853], [-4.32, 14.134, 9.853], [-4.32, 9.145, 9.853], [-2.88, 11.639, 9.853], [-2.88, 6.651, 9.853], [-1.44, 9.145, 9.853], [-1.44, 4.157, 9.853], [0.0, 6.651, 9.853], [0.0, 1.663, 9.853], [1.44, 4.157, 9.853], [-7.2, 14.134, 9.853], [2.88, 1.663, 9.853], [-2.882, 13.304, 7.694], [-5.762, 13.304, 7.694], [-1.442, 10.81, 7.694], [-4.322, 10.81, 7.694], [-0.002, 8.315, 7.694], [-2.882, 8.315, 7.694], [1.438, 5.821, 7.694], [-1.442, 5.821, 7.694], [2.878, 3.327, 7.694], [-0.002, 3.327, 7.694], [-4.322, 15.798, 7.694], [1.438, 0.833, 7.694], [-2.882, 14.967, 6.545], [-5.762, 14.967, 6.545], [-1.442, 12.473, 6.545], [-4.322, 12.473, 6.545], [-0.002, 9.979, 6.545], [-2.882, 9.979, 6.545], [1.438, 7.484, 6.545], [-1.442, 7.484, 6.545], [2.878, 4.99, 6.545], [-0.002, 4.99, 6.545], [4.318, 2.496, 6.545], [1.438, 2.496, 6.545], [-5.762, 11.642, 5.5], [-4.322, 14.136, 5.5], [-4.322, 9.148, 5.5], [-2.882, 11.642, 5.5], [-2.882, 6.653, 5.5], [-1.442, 9.148, 5.5], [-1.442, 4.159, 5.5], [-0.002, 6.653, 5.5], [-0.002, 1.665, 5.5], [1.438, 4.159, 5.5], [-7.202, 14.136, 5.5], [2.878, 1.665, 5.5], [-4.38, 19.067, 18.769], [-3.01, 21.667, 18.768], [-5.994, 21.783, 18.761], [-4.702, 24.418, 18.752], [-7.951, 24.706, 18.759], [-6.861, 27.56, 18.762], [-9.908, 27.989, 18.761], [-8.547, 31.026, 18.749], [-11.476, 31.264, 18.76], [-1.442, 18.943, 18.765], [-3.876, 17.399, 21.311], [-2.558, 20.099, 21.309], [-5.556, 20.308, 21.31], [-4.232, 23.015, 21.311], [-7.244, 23.251, 21.286], [-5.97, 26.013, 21.247], [-9.034, 26.312, 21.253], [-7.773, 29.127, 21.243], [-10.804, 29.414, 21.272], [-9.506, 32.154, 21.309], [-4.87, 18.756, 23.756], [-3.574, 21.499, 23.756], [-6.598, 21.749, 23.756], [-5.302, 24.492, 23.756], [-8.326, 24.742, 23.756], [-7.03, 27.485, 23.756], [-10.054, 27.735, 23.756], [-8.758, 30.478, 23.756], [-11.782, 30.728, 23.756], [-1.846, 18.506, 23.756], [-4.006, 17.259, 26.213], [-2.71, 20.003, 26.213], [-5.734, 20.252, 26.213], [-4.438, 22.996, 26.213], [-7.462, 23.245, 26.213], [-6.166, 25.989, 26.213], [-9.19, 26.238, 26.213], [-7.894, 28.982, 26.213], [-10.918, 29.231, 26.213], [-9.622, 31.974, 26.213]]}, "work_of_adhesion_is_capped": "The calculated work to part is larger than the metal's own work of cohesion, so the work of adhesion is the latter. The work to part is the interface's, and a margin of under about 0.1 J/m² doesn't settle which would break first.", "run_times": ["search of a film's placings with PET-MAD (136 atoms): 53 s on 16 vCPUs (AMD EPYC).", "r²SCAN+rVV10 relaxation of a slab, 5 runs (40 to 136 atoms): 35 to 398 s each on 16 vCPUs (AMD EPYC, Intel Xeon)."]}